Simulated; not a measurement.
{"formula": "Mn2SnS4", "space_group": "Imma", "property": "magnetocrystalline anisotropy and orbital moments", "method": {"name": "r²SCAN with spin–orbit coupling, in the projected form, by second variation, summed by tetrahedra, without the spins' canting", "program": "dft", "known_error": "On 20 ferromagnetic metals in our tests, given their measured structures and orders, it had the measured easy direction for 16 and the anisotropy constant within a factor of two for 10, but another order can reverse its sign. r²SCAN has no unique form for spins that can tilt. On 60 random magnets with small cells, in the DFT code but with smearing, older PAW data and coarser k-meshes, the spin–orbit part in its multicollinear form, which we trust less, differed from the projected form's by a median of 21%, and had the other sign for 6."}, "notes": ["In the calculated order, spins are parallel out to 4.33 Å, and opposed in all of the Mn1–Mn2 pairs at 4.35 Å and in all at 4.51 Å. An element's sites are numbered as they come in the structure. The real crystal's pattern can be another.", "The anisotropy is for 0 K, and includes the dipolar energy. We haven't tested the orbital moments against measurements.", "The remaining notes are on the crystal's structure and ground state.", "r²SCAN can give a metal moments that are too large, or that the real one lacks, and can choose the wrong order."], "caution": "The crystal's structure or ground state is in some doubt; see the notes after the results.", "values": {"anisotropy_constant_MJ_per_m3": 0.13, "anisotropy_energy_meV_per_magnetic_atom": 0.057, "easy_axis": "c", "hard_axis": "b", "direction_is_clear_of_the_k_point_error": true, "orbital_moments_μB": {"spins along c": {"Mn1": 0.005, "Mn2": 0.006}, "spins along a": {"Mn1": 0.004, "Mn2": 0.005}}}, "structure": {"cell": {"a": 7.388, "b": 7.542, "c": 10.471}, "sites": [["Mn", "4c", 0.25, 0.25, 0.25], ["Mn", "4e", 0, 0.25, 0.6425], ["Sn", "4a", 0, 0, 0], ["S", "8h", 0, 0.0183, 0.2415], ["S", "8i", 0.2579, 0.25, 0.4958]], "relaxed_in": "r²SCAN", "starting_structure": "a calculated one from the Alexandria database"}, "ground_state": {"method": "r²SCAN", "program": "dft", "energy_above_hull_meV_per_atom": 10, "magnetic_order": "ferrimagnetic"}, "notes_on_the_results": {"notes": ["Spin–orbit coupling is added to the collinear state by second variation. In r²SCAN the spin moments within atomic spheres are Mn1 −4.26, Mn2 4.08 μB.", "The easiest direction is c. Spins along a cost 0.057 meV per magnetic atom more, and along b, the hardest, 0.096. The barrier between the first two is K = 0.126 MJ/m³, to within about 0.001 from the k-points and how they are summed.", "In meV per magnetic atom, the energy along a less that along c is made of +0.097 from spin–orbit coupling in second variation with smearing, +0.000 from removing the smearing and −0.040 from the dipolar fields between the atoms (without a sample's shape). Half the change in each element's spin–orbit energy is Mn +0.042, Sn +0.017, S +0.038. That splits what two elements cause together equally between them, and would add up to the first part if second order were exact.", "Orbital moments are means over a site's atoms, projected on orthogonalised (Löwdin) atomic orbitals, in second variation, and positive where parallel to the atom's spin.", "The dipolar part is summed over the spin density of the run without spin–orbit coupling. It leaves out each atom's field on itself, taking an atom to be all the points that lie nearest to it. With touching spheres as the atoms, it would be −0.039 meV per magnetic atom, in place of −0.040.", "In its projected form, r²SCAN sees the spin density only along the direction that is being tested, so a tilt of the spins away from that direction has no exchange field. Symmetry lets the spins cant when they lie along some of these directions. The projected form leaves out the energy of that canting, which can exceed the whole anisotropy, and reverse its sign.", "The finest k-mesh has 1,000 points. The directions' energies are summed on it by tetrahedra, which have no smearing but converge more slowly with the k-mesh. The density, the spin and orbital moments and the elements' shares have a Gaussian smearing of 0.1 eV. The PAW data and the cutoff, of 528 eV, are the defaults of the DFT code.", "The remaining notes are on the crystal's structure and ground state.", "The ground state's bands, in r²SCAN, touch or overlap only slightly, and that functional can close a real gap."]}, "run_times": {"this_property": ["r²SCAN single point (14 atoms, 5×5×5 k-mesh, spin-polarised): 19 s on 4 vCPUs (Intel Xeon).", "NumPy and SciPy, dipolar sum over the spin density: 10 s on 4 vCPUs (Intel Xeon).", "r²SCAN single point with force-theorem magnetic anisotropy, continued from the converged state (14 atoms, 5×5×5 k-mesh, 10×10×10 k-mesh for the non-self-consistent bands, spin-polarised): 4.9 min on 4 vCPUs (Intel Xeon).", "Together these used 22 vCPU-minutes."]}}